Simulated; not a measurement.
{"formula": "Ca6VO8", "space_group": "I4/mmm", "property": "refractive index and optical absorption", "method": {"name": "r²SCAN+U by independent particles, moved to HSE06's gap, without excitons, local fields, phonons or spin–orbit coupling", "program": "dft", "known_error": "We have no test on magnets, and in our tests on 54 other crystals with direct gaps over 1.2 eV, it missed the refractive index measured below the gap by 3% on average."}, "notes": ["The onsets share the error of HSE06's gap. In our tests on seven magnetic oxides of Ti or V, HSE06's gap was 0.9 to 2.2 eV wider than the measured one.", "Coordinates of k are in the reciprocal axes of the conventional cell.", "The remaining notes are on the crystal's structure and ground state.", "r²SCAN+U can choose the wrong magnetic order, or give one to a crystal that really has none.", "A U can give moments to a compound with one d electron that really has none, as it does the metal SrVO₃, and VO₂, whose ions really pair.", "With a U, an order of the d orbitals can distort a crystal far more than it really does."], "caution": "Some of these results are doubtful; see the notes after them.", "values": {"refractive_index_at_long_wavelengths": 1.85, "electronic_permittivity": 3.44, "refractive_index_at_589_nm": 1.89, "refractive_index_at_589_nm_by_polarisation": {"across c": 1.9, "along c": 1.88}, "abbe_number": 28, "onset_of_direct_absorption_at_1_per_μm_eV": 3.01, "onset_above_band_gap_eV": 0.28, "onset_of_direct_absorption_at_10_per_μm_eV": 4.86, "direct_absorption_at_589_nm_per_μm": 0, "efficiency_of_an_ideal_solar_cell_0.5_μm_thick_by_direct_absorption_percent": 1.6}, "structure": {"cell": {"a": 6.633, "c": 9.419}, "sites": [["Ca", "4c", 0, 0.5, 0], ["Ca", "8f", 0.25, 0.25, 0.25], ["V", "2a", 0, 0, 0], ["O", "4d", 0, 0.5, 0.25], ["O", "4e", 0, 0, 0.2148], ["O", "8h", 0.2104, 0.2104, 0]], "relaxed_in": "r²SCAN+U (U = 1 eV on V)", "starting_structure": "a calculated one from the Alexandria database"}, "ground_state": {"method": "r²SCAN+U", "program": "dft", "energy_above_hull_meV_per_atom": 27, "magnetic_order": "ferromagnetic", "kind_of_order_is_decided_in_this_method": false}, "notes_on_the_results": {"notes": ["Every transition is moved up by 1.64 eV, which makes the least direct gap 2.80 eV, as in HSE06. The band gap in HSE06 is 2.73 eV, and without phonons nothing is absorbed between the two.", "The transition across r²SCAN+U's least direct gap, at the zone-boundary point k = (0, 0, 1), is forbidden or nearly so: its Kane energy 2|p|²/m is under 0.01 eV. The first transition at that point whose mean Kane energy is 1 eV or more lies 2.91 eV higher.", "The polarisations' onsets lie close together: their spread, from where one reaches 1 per μm to where all do, is 0.05 eV.", "Up to 10 eV, the mean ε₂, smoothed, has peaks of 0.20 at 3.1 eV, 1.4 at 5.0 eV, 2.3 at 5.7 eV and 3.7 at 7.4 eV.", "Sunlight (AM1.5G) offers 3.7 mA/cm² above the band gap of 2.73 eV, of which a film 500 nm thick on a mirror, with no reflection at its front, absorbs 0.7. With only the radiative loss of a perfect absorber with that gap, a film's efficiency would be 1.6%. That is as uncertain as the absorption near the edge.", "The shift exceeds the gap that it corrects, so the strength of the absorption near the edge is uncertain. Where that absorption is strong, the index is uncertain too, even at long wavelengths. In a magnet one shift for all transitions is crude, and those within an ion's own shell, which colour many such crystals, are missing.", "The order of its spins splits polarisations that the given structure makes alike, so the spread of the onsets is unsure, and the birefringence may owe something to that order.", "The remaining notes are on the crystal's structure and ground state.", "The crystal's structure is within 0.1 Å of space group Fm-3m.", "The crystal's relaxation began in space group Fm-3m with 15 atoms in the primitive cell, and didn't keep that symmetry.", "The magnetic order is undecided, since the lowest states are too close to rank with confidence.", "The gap depends on the order: in r²SCAN+U and on the same k-points, another state, with opposed spins and no net moment, has a gap that is 0.16 eV wider."]}, "run_times": {"this_property": ["HSE06 single point with band energies (15 atoms, 48 k-points, bands at 1 k-point, spin-polarised): 78 s on 16 vCPUs (AMD EPYC).", "r²SCAN+U single point with independent-particle optics, 2 runs (15 atoms, 6×6×6 k-mesh, spin-polarised): 22 s (1 k-point for the optics, 55 empty bands) and 7.1 min (80 empty bands) on 16 vCPUs.", "Together these used 2.3 vCPU-hours."]}}